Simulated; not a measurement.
{"formula": "TiW4Cr", "space_group": "C2/m", "property": "plasma frequency and Fermi velocity", "method": {"name": "r²SCAN", "program": "The DFT code and BoltzTraP2 26.3.1", "known_error": "In our tests on 28 metals, its plasma frequencies missed the measured ones by 13% in the median and were mostly too high, most of all in the magnets Fe and FeSn, at 1.7 and 2.6 times the measured."}, "notes": ["BoltzTraP2 interpolated the bands from 4666 irreducible k-points. The sums over the Fermi surface are at 300 K, without spin–orbit coupling. The plasma frequency is Drude's, unscreened. All electrons are taken to have one mean free path λ, which isn't calculated. Correlations that make electrons heavier are left out.", "The remaining notes are on the crystal's structure and ground state.", "r²SCAN puts the magnetic metals Cr, Fe and Co too low in energy beside many of their compounds, so one that has been made can seem unstable, most of all where that element is among its competing phases."], "structure": {"cell": {"a": 9.368, "b": 4.399, "c": 5.393, "beta": 125.03}, "sites": [["Ti", "2a", 0, 0, 0], ["W", "4i", 0.3278, 0, 0.6615], ["W", "4i", 0.3387, 0, 0.1707], ["Cr", "2c", 0, 0, 0.5]], "relaxed_in": "r²SCAN", "starting_structure": "a calculated one from the Alexandria database"}, "values": {"plasma_frequency_eV": 5.16, "rms_fermi_velocity_1e5_m_per_s": 5.47, "resistivity_times_mean_free_path_1e-16_ohm_m2": 11.0, "lowest_plasma_frequency_eV": 4.95, "highest_plasma_frequency_eV": 5.37, "resistivity_times_mean_free_path_along_best_axis_1e-16_ohm_m2": 10.1, "resistivity_times_mean_free_path_along_worst_axis_1e-16_ohm_m2": 11.9}, "ground_state": {"method": "r²SCAN", "program": "dft", "energy_above_hull_meV_per_atom": 89, "magnetic_order": "none"}, "notes_on_the_results": {"notes": ["The plasma frequency is 5.37 eV at 17° from the normal to the ab plane, 5.16 along b and 4.95 at 17° from a, with a root mean square of 5.16. On their own k-mesh, these sums have 0.52 states per eV and atom at the Fermi level.", "The resistivity times λ is 10.1 × 10⁻¹⁶ Ω m² at 16° from c, 11.1 along b and 11.9 at 16° from the normal to the bc plane, with a harmonic mean of 11.0."]}, "run_times": {"this_property": ["r²SCAN single point with band energies, 9 runs (6 atoms, 588 k-points): from 8 s (bands at 614 k-points) to 19 s (bands at 1,707 k-points) on 16 vCPUs (AMD EPYC), summing to 1.9 min.", "BoltzTraP2, band interpolation and Boltzmann transport, 3 runs (6 atoms, 6 bands): from 11 s (241 irreducible k-points) to 27 s (1,707 irreducible k-points) on 4 vCPUs (AMD EPYC), summing to 51 s.", "BoltzTraP2, band interpolation and Boltzmann transport (6 atoms, 6 bands, 4,666 irreducible k-points): 73 s on 32 vCPUs (AMD EPYC).", "Together these used 74 vCPU-minutes."]}}